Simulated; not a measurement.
{"formula": "In7GaO12", "space_group": "C2/c", "property": "Seebeck coefficient against doping and temperature", "of": {"carriers": "electrons"}, "method": {"name": "Boltzmann equation at a constant relaxation time, on HSE06's bands with spin–orbit coupling, as our own script fitted them to its levels and r²SCAN's", "program": "The DFT code and BoltzTraP2 26.3.1"}, "notes": ["BoltzTraP2 interpolated the bands from 136 k-points that symmetry leaves distinct, and misses further points near the edges by about 3 meV.", "Each mass is that of one parabolic band with as many electrons and the same conductivity or Seebeck coefficient.", "The values without an axis are for grains of all orientations side by side. In so low a symmetry the axes are the conductivity's principal ones, which are found anew at each doping and temperature.", "While one sign of carrier conducts, the coefficient depends on how the relaxation time changes with energy, and not on its length. The second set of values has scattering in proportion to the density of states, which in doped crystals missed measurements by more, nearly always falling short, and sometimes had the wrong sign.", "The highest power factor is sought among the dopings of 10¹⁷ to 10²¹ per cm³ that give the coefficient the carriers' own sign, and leave the Fermi level within 0.5 eV of the gap.", "Doping only moves the Fermi level in the static crystal's bands, which is crude at 10²¹ per cm³. Phonon drag and polarons are left out, and whether the crystal can be so doped or so heated isn't calculated.", "The remaining notes are on the crystal's structure and ground state.", "The gap of an oxide of Zn, Cd, In or tetravalent Sn in r²SCAN is often half the real one."], "caution": "Some of these results are doubtful; see the notes after them.", "structure": {"cell": {"a": 14.171, "b": 10.045, "c": 10.043, "beta": 134.84}, "sites": [["In", "4a", 0, 0, 0], ["In", "4e", 0, 0.2204, 0.25], ["In", "4e", 0, 0.7093, 0.25], ["In", "8f", 0.2148, 0.2512, 0.7178], ["In", "8f", 0.2446, 0.4973, 0.5299], ["Ga", "4b", 0, 0.5, 0], ["O", "8f", 0.0841, 0.3729, 0.4545], ["O", "8f", 0.098, 0.1341, 0.7419], ["O", "8f", 0.1269, 0.3665, 0.0392], ["O", "8f", 0.1336, 0.4155, 0.7617], ["O", "8f", 0.1346, 0.1396, 0.2293], ["O", "8f", 0.1398, 0.0983, 0.5065]], "relaxed_in": "r²SCAN", "starting_structure": "an ordered model of a disordered alloy, made by putting other elements into a structure from the Materials Project or the Crystallography Open Database and relaxing it with the learned potential PET-OMat"}, "values": {"net_doping_per_cm3": [1e+18, 1e+19, 1e+20, 1e+21], "seebeck_coefficient_microvolt_per_K": {"300 K": [-303, -127, -33, null], "600 K": [-392, -203, -65, null], "900 K": [-446, -253, -94, null]}, "seebeck_coefficient_with_scattering_by_density_of_states_microvolt_per_K": {"300 K": [-255, -92, -18, null], "600 K": [-343, -158, -37, null], "900 K": [-395, -204, -57, null]}, "seebeck_coefficient_by_axis_microvolt_per_K": {"best conducting": {"300 K": [-303, -127, -33, null], "600 K": [-392, -203, -65, null], "900 K": [-446, -253, -95, null]}, "second": {"300 K": [-303, -128, -33, null], "600 K": [-392, -203, -65, null], "900 K": [-446, -253, -94, null]}, "third": {"300 K": [-303, -127, -33, null], "600 K": [-392, -203, -65, null], "900 K": [-446, -253, -94, null]}}, "conductivity_over_relaxation_time_1e18_per_ohm_m_s": {"300 K": [0.12, 1.2, 11, null], "600 K": [0.12, 1.2, 11, null], "900 K": [0.11, 1.1, 10, null]}, "conductivity_over_relaxation_time_by_axis_1e18_per_ohm_m_s": {"best conducting": {"300 K": [0.12, 1.2, 11, null], "600 K": [0.12, 1.2, 11, null], "900 K": [0.12, 1.1, 10, null]}, "second": {"300 K": [0.12, 1.2, 11, null], "600 K": [0.12, 1.2, 11, null], "900 K": [0.11, 1.1, 10, null]}, "third": {"300 K": [0.12, 1.2, 11, null], "600 K": [0.12, 1.2, 11, null], "900 K": [0.11, 1.1, 10, null]}}, "fermi_level_above_the_conduction_band_bottom_eV": {"300 K": [-0.02, 0.07, 0.32, null], "600 K": [-0.1, 0.04, 0.32, null], "900 K": [-0.21, -0.01, 0.3, null]}, "conductivity_mass_in_electron_masses": {"300 K": [0.23, 0.23, 0.26, null], "600 K": [0.24, 0.24, 0.27, null], "900 K": [0.25, 0.25, 0.27, null]}, "seebeck_mass_in_electron_masses": {"300 K": [0.22, 0.23, 0.24, null], "600 K": [0.23, 0.23, 0.24, null], "900 K": [0.23, 0.23, 0.24, null]}, "highest_power_factor_over_relaxation_time_1e10_W_per_m_K2_s": {"300 K": 2.0, "600 K": 5.4, "900 K": 9.8}, "doping_at_that_power_factor_per_cm3": {"300 K": 1e+19, "600 K": 3e+19, "900 K": 5e+19}, "seebeck_coefficient_at_that_power_factor_microvolt_per_K": {"300 K": -130, "600 K": -135, "900 K": -134}, "gap_of_these_bands_eV": 2.66}, "ground_state": {"method": "r²SCAN", "program": "dft", "energy_above_hull_meV_per_atom": 19, "magnetic_order": "none"}, "notes_on_the_results": {"notes": ["The bands are r²SCAN's, corrected by a fit to HSE06's own levels at 36 k-points. Near the edges the fit misses a point that is left out of it by about 2 meV, on average.", "The bands have a gap of 2.66 eV, against a gap of 1.71 eV in r²SCAN with spin–orbit coupling.", "Within 0.3 eV of their bottom, the conduction bands have minima at Γ (one valley).", "A null Seebeck coefficient at one doping is where the Fermi level would lie over 0.5 eV beyond the gap, which wasn't calculated."], "on_the_method": {"known_error": "In our only tests with gaps over 1 eV in r²SCAN, on three oxides and TiCoSb, whose gaps reach 2.2 eV, it fell short of all 14 measured coefficients, typically by a third."}}, "run_times": {"this_property": ["r²SCAN+SOC single point with band energies, 6 runs (40 atoms, 24 k-points): from 27 s (bands at 6 k-points) to 83 s (bands at 38 k-points) on 16 vCPUs (AMD EPYC), summing to 5.9 min.", "Gaussian-process model of a hybrid's correction to the bands, 3 runs: 2 s each on 4 vCPUs (AMD EPYC), summing to 6 s.", "HSE06+SOC single point with band energies, 5 runs (40 atoms, 2×2×2 k-mesh, bands at 6 k-points, light settings): 2.8 to 3.8 min each on 32 vCPUs (AMD EPYC), summing to 16 min.", "BoltzTraP2, band interpolation and Boltzmann transport (40 atoms, 25 bands, 136 irreducible k-points): 8 s on 4 vCPUs (AMD EPYC).", "BoltzTraP2, band interpolation and search for valleys (40 atoms, 25 bands, 136 irreducible k-points): 3 s on 4 vCPUs (AMD EPYC).", "Together these used 10 vCPU-hours."]}}